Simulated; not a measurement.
{"formula": "Ag2HgSnTe2Se2", "space_group": "C2", "property": "point defect", "of": {"defect": "Se vacancy"}, "method": {"name": "r²SCAN+rVV10 supercell at one k-point, searched from several starting structures in PBEsol, corrected for its size, and set against HSE06's band edges", "program": "VASP 6.6.1, with our DFT code for the band edges and the permittivity, and pydefect 0.10.1 for the correction", "known_error": "Seven anion vacancies' levels were 0.6 eV from measured ones on average; formation energies were 0.5 eV off for Schottky and Frenkel pairs, nearly all in halides, and a like calculation of neutral oxygen vacancies was 0.8 eV off."}, "notes": ["The remaining notes are on the crystal's structure and ground state.", "r²SCAN+rVV10 puts Cu's and Ag's filled d levels too high, so such a compound's gap is typically 0.6 to 1.1 eV too narrow, and can close.", "With spin–orbit coupling a gap in r²SCAN+rVV10 is usually too narrow, so it needn't be nearer the real one than the gap without."], "caution": "Some of these results are doubtful; see the notes after them.", "values": {"host_band_gap_eV": 0.45, "stable_charges": [0], "further_charges_may_be_stable": true, "transition_levels": [], "formation_energy_with_fermi_level_at_valence_band_top_eV": {"0": 1.1}, "formation_energy_with_fermi_level_in_mid_gap_eV": 1.1, "growth_for_these_energies": {"favours_the_defect": "most", "chemical_potentials_from_elements_at_0_K_eV": {"Se": -0.35}, "in_equilibrium_with": ["the phases into which the crystal would decompose, in its place", "solid Ag₂Te from the Materials Project", "solid SnSe₂ from the Materials Project", "solid AgSnSe₂ from the Materials Project", "solid AgSnTe₂ (structure by analogy)"]}, "opposite_growth": {"chemical_potentials_from_elements_at_0_K_eV": {"Se": -0.18}, "in_equilibrium_with": ["the phases into which the crystal would decompose, in its place", "elemental Te", "solid HgTe from the Materials Project", "solid HgSe from the Materials Project"], "adds_to_formation_energy_eV": 0.16}}, "structure": {"cell": {"a": 13.912, "b": 6.209, "c": 6.188, "beta": 115.49}, "sites": [["Ag", "4c", 0.248, 0, 0.2865], ["Hg", "2a", 0, 0.5561, 0], ["Sn", "2b", 0, 0.0571, 0.5], ["Te", "4c", 0.1367, 0.7865, 0.861], ["Se", "4c", 0.1193, 0.2726, 0.3583]], "relaxed_in": "r²SCAN+rVV10", "starting_structure": "a calculated one from the Open Quantum Materials Database"}, "ground_state": {"method": "r²SCAN+rVV10", "program": "our DFT code", "energy_above_hull_meV_per_atom": 39, "magnetic_order": "none"}, "notes_on_the_results": {"notes": ["Charges from +2 to 0 were calculated, in a supercell of 48 atoms whose images lie 11.7 Å apart. There, at one mean-value k-point, away from Γ, VASP relaxed six defect structures with PBEsol, and then, with r²SCAN+rVV10, the best at each charge that the defect held. A relaxation stops, often at its first step in the second functional, once it is predicted to gain under 4 meV more in the first or 8 meV in the second, and that gain is counted. One that runs out of steps may have up to 50 meV left. The size correction (after Kumagai and Oba) uses a static permittivity taken as 14.1 to 17.1 by axis. In our DFT code's perturbation theory with r²SCAN a polar vibration is too near zero in frequency to fix the permittivity, and that vibration is taken as real and very soft. That functional gives this crystal a direct gap of only 0.13 eV, so the permittivity is a rough one, from a coarse k-mesh that avoids the points of high symmetry.", "Aligned by the mean electrostatic potential, HSE06's valence-band top lies 0.30 eV below r²SCAN+rVV10's, and its conduction-band bottom 0.05 eV above r²SCAN+rVV10's, whose gap is 0.11 eV with the supercell's settings. Spin–orbit coupling is left out, and may narrow that gap by up to a few tenths of an eV. Unless it is said below, a deep level stays put while those edges move, so its depth changes by that edge's shift.", "The defect is neutral at every Fermi level, with no level in the gap.", "At a charge of 0, its nearest Sn (at first 2.56 Å away) moves about 0.55 Å inwards, its 2 nearest Ag (at first 2.60 to 2.64 Å away) move by 0.6 to 0.9 Å outwards, and its nearest Hg (at first 2.76 Å away) moves about 0.6 Å outwards.", "These energies put the crystal 39 meV per atom above its competing phases of other formulas, so it is taken as level with them, which narrows the chemical potentials' range or fixes them.", "No run was made at a negative charge, since the search stops where PBEsol shows no level of the defect's own for more electrons, so such a state isn't ruled out.", "The remaining notes are on the crystal's structure and ground state.", "The crystal's relaxation moved far from the starting structure."]}, "run_times": {"this_property": ["Our DFT code, r²SCAN single point, 2 runs (8 atoms): 8 s (36 k-points) and 21 s (144 k-points) on 4 vCPUs (AMD EPYC).", "Our DFT code, r²SCAN single point with band energies (8 atoms, 96 k-points, bands at 141 k-points): 19 s on 16 vCPUs (AMD EPYC).", "Our DFT code, r²SCAN single point with band energies, 2 runs (8 atoms, 96 k-points, bands at 5 k-points): 23 to 25 s each on 4 vCPUs (AMD EPYC).", "Our DFT code, HSE06 single point with band energies, 2 runs (8 atoms, 60 k-points): 96 s (bands at 1 k-point) and 2.5 min (bands at 5 k-points) on 16 vCPUs.", "Our DFT code, HSE06 single point (8 atoms, 60 k-points): 2.1 min on 16 vCPUs (AMD EPYC).", "Our DFT code, r²SCAN single point with band energies (8 atoms, 75 k-points, bands at 4 k-points): 12 s on 4 vCPUs (AMD EPYC 9R45).", "Our DFT code, r²SCAN DFPT permittivity and Born charges with their ground state (8 atoms, 32 k-points): 10 min on 4 vCPUs (Intel Xeon 6975P-C).", "Our DFT code, r²SCAN DFPT Γ-point phonons with their ground state (8 atoms, 32 k-points): 97 s on 4 vCPUs (Intel Xeon 6975P-C).", "pydefect, finite-size charge corrections, 3 runs: 2 to 4 s each on 4 vCPUs, summing to 8 s.", "Its runs, timed or not, include those on the perfect crystal, and any on an element, but not those behind its hull of competing phases."]}}